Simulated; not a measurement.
{"formula": "MgTi2CoIr2Ga2", "space_group": "P-4m2", "property": "magnetic moments under pressure", "method": {"name": "r²SCAN, from cells of slightly less and more volume with the shape and atoms relaxed, at 0 K", "program": "dft", "known_error": "In our tests of r²SCAN on three strongly magnetic metals, the net moment's fall with pressure was within 12% of the measured one in two of them, but three times too small in YFe₂, and in 29 crystals whose d ln m/d ln V was 1 or more, another meta-GGA found no magnetic order in half, and typically differed by a factor of two in the rest."}, "notes": ["The values leave out spin–orbit coupling.", "The remaining notes are on the crystal's structure and ground state.", "r²SCAN puts the magnetic metals Cr, Fe and Co too low in energy beside many of their compounds, so one that has been made can seem unstable, most of all where that element is among its competing phases.", "r²SCAN can give a metal moments that are too large, or that the real one lacks, and can choose the wrong order."], "values": {"log_moment_slope_with_log_volume": 1.01, "hydrostatic_bulk_modulus_GPa": 177}, "structure": {"cell": {"a": 4.303, "c": 6.181}, "sites": [["Mg", "1a", 0, 0, 0], ["Ti", "2g", 0, 0.5, 0.2644], ["Co", "1c", 0.5, 0.5, 0.5], ["Ir", "1b", 0.5, 0.5, 0], ["Ir", "1d", 0, 0, 0.5], ["Ga", "2g", 0, 0.5, 0.7406]], "relaxed_in": "r²SCAN", "starting_structure": "a calculated one from the Open Quantum Materials Database"}, "ground_state": {"method": "r²SCAN", "program": "dft", "energy_above_hull_meV_per_atom": 57, "magnetic_order": "antiferromagnetic"}, "notes_on_the_results": {"notes": ["With 2% less and more volume (steps of 0.02 in ln V), and the shape and atoms relaxed, in the same magnetic order, the pressure changes by +3.70 and −3.38 GPa, which is a bulk modulus of 177 GPa. Each 1% of volume changes a by 0.28% and c by 0.44%.", "The integral of the spin density's size, which is 0.27 μB per atom, changes by −2.08% when squeezed and by +1.96% when stretched, so d ln m/d ln V is 1.01."]}, "run_times": {"this_property": ["r²SCAN relaxation in a fixed cell, 5 runs (16 atoms, 392 k-points, spin-polarised): from 28 s to 57 s (both of those: 3 steps) on 16 vCPUs, summing to 3.8 min."]}}